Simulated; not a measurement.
{"formula": "CaPt3P", "space_group": "P4/nmm", "property": "electron–phonon coupling and superconductivity", "method": {"name": "Harmonic phonons and their coupling to the electrons by linear response in PBEsol, with spin–orbit coupling, and then the isotropic Eliashberg equations, with an assumed μ* of 0.13, the conventional value (arXiv:cond-mat/9604124), which we take at the phonons' root mean square energy", "program": "our DFT code", "known_error": "In our tests on 11 heavy superconductors it gave 0.4 to 3.4 times the measured transition temperatures, and typically 0.8 times."}, "notes": ["The mesh of phonons stands for a supercell 11 Å wide. The electrons' smearing of 0.4 eV, with which the phonons were calculated, can hide a weak charge-density wave. For the sums over the Fermi surface, the phonons and their coupling were interpolated onto a much denser mesh.", "Our own script gets the gap at 0 K, which is Δ and not 2Δ, from the isotropic transition by Mitrović's fit, the coherence length from that gap, and the penetration depth from λ and the plasma energy, as means over directions for a crystal without defects.", "It's in PBEsol since we don't run r²SCAN's linear response with spin–orbit coupling."], "caution": "Some of these results are doubtful; see the notes after them.", "values": {"electron_phonon_coupling_lambda": 0.82, "lambda_by_the_element_that_moves": {"Ca": 0.06, "Pt": 0.71, "P": 0.06}, "three_lowest_branches_share_of_lambda_percent": 23, "most_strongly_coupled_share_of_the_zone_that_gives_half_of_lambda_percent": 40, "superconducting_temperature_K": 4.4, "superconducting_temperature_at_other_mu_star_K": {"0.10": 5.6, "0.16": 3.4}, "superconducting_temperature_anisotropic_K": 5.1, "superconducting_temperature_by_mcmillans_formula_K": 4.7, "superconducting_temperature_by_allen_and_dynes_formula_K": 4.9, "superconducting_gap_meV": 0.7, "gap_spread_percent": 72, "london_penetration_depth_nm": 77, "coherence_length_nm": 68, "sommerfeld_coefficient_with_phonon_enhancement_mJ_per_K2_per_mol_of_formula_units": 9.7, "states_of_both_spins_at_fermi_level_per_eV_per_atom": 0.45, "plasma_energy_eV": 3.5, "root_mean_square_fermi_speed_1e6_m_per_s": 0.42, "coupling_weighted_logarithmic_mean_phonon_energy_meV": 10, "coupling_weighted_root_mean_square_phonon_energy_meV": 14, "lambda_times_mean_square_phonon_energy_meV2": 160, "phonon_energy_below_which_half_of_lambda_lies_meV": 9.0, "highest_phonon_energy_meV": 59}, "measured": ["Measured: superconducting temperature 6.6 K (antiperovskite-based tetragonal)."], "structure": {"origin_choice": 2, "cell": {"a": 5.693, "c": 5.431}, "sites": [["Ca", "2a", 0.75, 0.25, 0], ["Pt", "2c", 0.25, 0.25, 0.1369], ["Pt", "4e", 0, 0, 0.5], ["P", "2c", 0.25, 0.25, 0.7317]], "relaxed_in": "r²SCAN", "starting_structure": "a calculated one from the Materials Cloud three-dimensional crystals database, as copied in the data set Massive Atomic Diversity"}, "ground_state": {"method": "r²SCAN", "program": "our DFT code", "energy_above_hull_meV_per_atom": 0, "magnetic_order": "none"}, "notes_on_the_results": {"notes": ["The values aren't for the structure given, but for the one to which it relaxes again in PBEsol without spin–orbit coupling, where its volume is 1.9% smaller.", "The anisotropic transition temperature is from equations that let the gap vary over the Fermi surface, and follow the density of states away from the Fermi level. At a quarter of that temperature, the middle 90% of the states at the Fermi level have gaps of 0.46 to 0.99 meV, a spread of 72% of their mean.", "With an eighth of the points on the mesh for the Fermi surface, λ comes out within 1%, and the transition 0.1 K lower. The full mesh's density of states is within 3% of the converged one. The phonons' own mesh wasn't refined. At q = (0.5, 0, 0) and q = (0.5, 0, 0.5) in the reciprocal axes of the cell that is given, where a distortion would double the primitive cell, the phonons are merely interpolated, so an instability there could be missed.", "The remaining notes are on the crystal's structure and ground state.", "An estimate puts this formula's other structure higher. It rests on a stored DFT result in VASP's r²SCAN, shifted by a fit to the scale of our DFT code's r²SCAN. Only the shift depends on a structure that a learned potential relaxed."]}, "run_times": {"this_property": ["Our DFT code, PBEsol single point, 2 runs (10 atoms): 5 s (48 k-points) and 13 s (500 k-points) on 4 vCPUs (AMD EPYC).", "Our DFT code, PBEsol relaxation (10 atoms, 250 k-points, 5 steps): 17 s on 4 vCPUs (AMD EPYC).", "Our DFT code, PBEsol+SOC DFPT electron–phonon coupling with its ground state, Boltzmann resistivity and Eliashberg equations (10 atoms, 216 k-points, 8-point q-mesh, 4,096-point fine k- and q-mesh): 1.8 h on 60 vCPUs (Intel Xeon).", "Together these used 107 vCPU-hours."]}}